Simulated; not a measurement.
{"formula": "MgCdSi2As4", "space_group": "I-4", "property": "point defect", "of": {"defect": "In on Cd's site"}, "method": {"name": "r²SCAN supercell at one k-point, searched from several starting structures in PBEsol, corrected for its size, and set against HSE06's band edges", "program": "VASP 6.6.1, with our DFT code for the band edges and the permittivity, and pydefect 0.10.1 for the correction"}, "notes": ["Charges from +1 to −1 were calculated, in a supercell of 48 atoms whose images lie 10.8 Å apart. There, at one mean-value k-point, away from Γ, VASP relaxed twelve defect structures with PBEsol, and then, with r²SCAN, the best at each charge that the defect held. A relaxation stops, often at its first step in the second functional, once it is predicted to gain under 4 meV more in the first or 8 meV in the second, and that gain is counted. One that runs out of steps may have up to 50 meV left. The size correction (after Kumagai and Oba) uses a static permittivity of 12.0 to 12.3 by axis.", "Only the nearest neighbours are listed, so longer bonds may be left out.", "The remaining notes are on the crystal's structure and ground state.", "The gap in r²SCAN is typically 20 to 30% too narrow, by our tests."], "structure": {"cell": {"a": 5.913, "c": 10.823}, "sites": [["Mg", "2a", 0, 0, 0], ["Cd", "2c", 0, 0.5, 0.25], ["Si", "2b", 0, 0, 0.5], ["Si", "2d", 0, 0.5, 0.75], ["As", "8g", 0.2114, 0.2535, 0.6229]], "relaxed_in": "r²SCAN", "starting_structure": "a calculated one from the Open Quantum Materials Database"}, "values": {"host_band_gap_eV": 1.88, "stable_charges": [1, 0], "transition_levels": [{"charges": "+1/0", "above_valence_band_eV": 1.86, "below_conduction_band_eV": 0.03, "kind": "shallow donor"}], "formation_energy_with_fermi_level_at_valence_band_top_eV": {"+1": -0.57, "0": 1.29, "-1": 3.24}, "formation_energy_with_fermi_level_in_mid_gap_eV": 0.37, "growth_for_these_energies": {"favours_the_defect": "most", "chemical_potentials_from_elements_at_0_K_eV": {"In": -0.53, "Cd": -0.33}, "in_equilibrium_with": ["solid MgSiAs₂ from the Materials Project", "solid InAs from the Materials Project", "solid SiAs (structure by analogy)"]}}, "ground_state": {"method": "r²SCAN", "program": "our DFT code", "energy_above_hull_meV_per_atom": 0, "magnetic_order": "none"}, "notes_on_the_results": {"notes": ["Aligned by the mean electrostatic potential, HSE06's valence-band top lies 0.21 eV below r²SCAN's, and its conduction-band bottom 0.10 eV above r²SCAN's, whose gap is 1.57 eV with the supercell's settings. Unless it is said below, a deep level stays put while those edges move, so its depth changes by that edge's shift.", "The level (+1/0) is shallow: no deeper state of its electron was found by a search that began in PBEsol, and a hydrogen-like model with a calculated band mass of 0.28 free-electron masses binds it by roughly 0.026 eV. No negative state was found to be stable in the gap (though the crossing (+1/−1) lies only 0.02 eV inside the conduction band).", "At a charge of +1, it has 4 As at 2.66 Å, where Cd had 4 As at 2.66 Å.", "At a charge of −1 it or the atoms near it can rearrange, but the best such structure that was found misses being stable by 0.07 eV where it comes nearest: it has 3 As at 2.68 to 2.74 Å, 1 Mg at 3.08 Å and 1 Si at 3.26 Å, where Cd had 4 As at 2.66 Å (of which 1 As is now 3.36 Å away), and lies 1.0 Å off the site.", "With the Fermi level less than 0.57 eV above the valence-band top its energy is below zero, so it would form until it had pushed the Fermi level back."], "on_the_method": {"known_error": "Twenty donors' levels were 0.15 eV from measured ones on average, but the seven deeper than 0.1 eV were 0.4 off and the worst 1.4; formation energies were 0.5 eV off for Schottky and Frenkel pairs, nearly all in halides, and a like calculation of neutral oxygen vacancies was 0.8 eV off."}}, "run_times": {"this_property": ["Our DFT code, r²SCAN single point (8 atoms, 4×4×4 k-mesh): 8 s on 4 vCPUs (Intel Xeon 6975P-C).", "Our DFT code, HSE06 single point with band energies (8 atoms, 4×4×4 k-mesh, bands at 4 k-points): 51 s on 16 vCPUs (Intel Xeon).", "Our DFT code, r²SCAN single point with band energies (8 atoms, 5×5×5 k-mesh, bands at 4 k-points): 10 s on 4 vCPUs (Intel Xeon Platinum 8259CL).", "Our DFT code, r²SCAN DFPT Γ-point phonons, permittivity and Born charges with their ground state (8 atoms, 75 k-points, 7×7×7 k-mesh for the density and further k-points of its own for the field's response): 2.8 min on 4 vCPUs (Intel Xeon 6975P-C).", "pydefect, finite-size charge corrections, 11 runs: 2 to 3 s each on 4 vCPUs (AMD EPYC), summing to 23 s.", "Its runs, timed or not, include those on the perfect crystal, and any on an element, but not those behind its hull of competing phases."]}}